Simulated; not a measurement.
{"formula": "LaMgIn2", "space_group": "Cmcm", "property": "orbital make-up of the electronic states", "method": {"name": "r²SCAN, with Löwdin's projections of the states", "program": "our DFT code", "known_error": "In our tests on 61 crystals, our DFT code and VASP agreed within 0.05 eV on a centre and 1 point on a share nine times in ten, but another choice of orbitals often changes a share by 10 to 60% of itself, and typically moves a centre by 0.1 eV, or by 0.3 for an early metal's d and 0.7 for a metal's p."}, "notes": ["Our DFT code projects the states on free atoms' orbitals, made orthogonal by Löwdin's method, and our own script averages over energy, so counts and shares are approximate.", "A shell's centre is the mean energy of the middle 80% of its filled states, over all its element's atoms, and its marks are the means around their 10% and 90% points. Its count includes its share of the bonds, so a formally empty shell has one too.", "Energies are from the Fermi level, and states are counted down to −12 eV, or −17 for La 5d, In 5s and In 5p. A shell may have gaps between its marks, so its centre is a mean and needn't be a level. Weight in a distant band can pull a mark far out, and the centre too.", "Densities of states are of both spins, and are converged to about 5%, except beside narrow peaks and in dips. Those at the Fermi level are averaged over about 0.1 eV, so beside a steep edge they take in its tail.", "The rest of the states lies in shells that aren't named, such as most elements' outer s, or in no orbital, as between the atoms. Most metals' empty p shells aren't projected on, so their neighbours' counts and shares take in part of that weight.", "The d shell of La is wide enough to take in part of the neighbours' states, so its weight in the filled states and at the Fermi level can be too high.", "The f shell of La is empty in the free atom, so its count is mixed in from other states, and its weight in the filled states and at the Fermi level depends much on the projection.", "These states are calculated without spin–orbit coupling, which would split In 5p."], "structure": {"cell": {"a": 4.926, "b": 11.875, "c": 7.381}, "sites": [["La", "4c", 0, 0.0903, 0.25], ["Mg", "4c", 0, 0.8001, 0.25], ["In", "8f", 0, 0.3815, 0.0518]], "relaxed_in": "r²SCAN", "starting_structure": "a calculated one from the Alexandria database"}, "values": {"filled_shells": {"La 5d": {"electrons_per_atom": 2.3, "centre_eV": -1.77, "lower_mark_eV": -5.5, "upper_mark_eV": -0.3}, "La 4f": {"electrons_per_atom": 0.1, "centre_eV": -1.22, "lower_mark_eV": -3.5, "upper_mark_eV": -0.1}, "In 5s": {"electrons_per_atom": 1.2, "centre_eV": -5.65, "lower_mark_eV": -7.6, "upper_mark_eV": -2.2}, "In 5p": {"electrons_per_atom": 2.4, "centre_eV": -2.21, "lower_mark_eV": -5.6, "upper_mark_eV": -0.6}}, "states_at_the_fermi_level_per_eV_per_atom": 0.52, "mean_states_per_eV_per_atom_in_ranges_from_the_fermi_level": {"−1.5 to 0 eV": 0.61, "−0.3 to 0 eV": 0.48, "0 to 0.3 eV": 0.46, "0 to 1.5 eV": 0.66}, "shares_at_the_fermi_level_percent": {"La 5d": 43, "In 5p": 37, "In 5s": 7, "La 4f": 5, "the rest": 7}, "states_at_the_fermi_level_per_eV_per_atom_of_its_element": {"La 5d": 0.91, "La 4f": 0.11, "In 5s": 0.077, "In 5p": 0.39}}, "ground_state": {"method": "r²SCAN", "program": "our DFT code", "energy_above_hull_meV_per_atom": 30, "magnetic_order": "none"}, "notes_on_the_results": {"notes": ["Within 1.5 eV of the Fermi level the density of states, per eV and atom and averaged over about 0.1 eV, is highest (1.48) at the upper end of that range. Within 1.5 eV of the Fermi level it is lowest (0.24) at +0.50 eV."]}, "run_times": {"this_property": ["Our DFT code, r²SCAN single point with density of states (8 atoms, 320 k-points, 2,025-point k-mesh for the density of states): 25 s on 16 vCPUs (AMD EPYC)."]}}